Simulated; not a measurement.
{"formula": "ScOCl", "space_group": "Pmmn", "property": "point defect", "of": {"defect": "N on O's site"}, "method": {"name": "DD-RSH-CAM supercell at one k-point, with the atoms held where r²SCAN+rVV10 left them after a search in PBEsol, and corrected for its size", "program": "VASP 6.6.1, with our DFT code for the band gap and the permittivities, and pydefect 0.10.1 for the correction", "known_error": "Four deep acceptors' levels were 0.4 to 1.2 eV deeper than measured."}, "notes": ["Charges from +3 to −1 were calculated, in a supercell of 48 atoms whose images lie 10.5 Å apart. There, at one mean-value k-point, away from Γ, VASP relaxed 20 defect structures with PBEsol, and then, with r²SCAN+rVV10, the best at each charge that the defect held. A relaxation stops, often at its first step in the second functional, once it is predicted to gain under 4 meV more in the first or 8 meV in the second, and that gain is counted. One that runs out of steps may have up to 50 meV left. The size correction (after Kumagai and Oba) uses a static permittivity of 4.5 to 12.5 by axis.", "Only the nearest neighbours are listed, so longer bonds may be left out.", "The remaining notes are on the crystal's structure and ground state.", "The gap in r²SCAN+rVV10 is typically 20 to 30% too narrow, by our tests."], "caution": "Some of these results are doubtful; see the notes after them.", "values": {"host_band_gap_eV": 7.84, "stable_charges": [3, 2, 0, -1], "further_charges_may_be_stable": true, "transition_levels": [{"charges": "+3/+2", "above_valence_band_eV": 0.92, "below_conduction_band_eV": 6.93}, {"charges": "+2/0", "above_valence_band_eV": 2.22, "below_conduction_band_eV": 5.63}, {"charges": "0/-1", "above_valence_band_eV": 3.09, "below_conduction_band_eV": 4.75}]}, "structure": {"origin_choice": 2, "cell": {"a": 3.46, "b": 3.941, "c": 8.097}, "sites": [["Sc", "2a", 0.25, 0.25, 0.1162], ["O", "2b", 0.25, 0.75, 0.0384], ["Cl", "2b", 0.25, 0.75, 0.6606]], "relaxed_in": "r²SCAN+rVV10", "starting_structure": "a calculated one from the Materials Cloud three-dimensional crystals database, as copied in the data set Massive Atomic Diversity"}, "ground_state": {"method": "r²SCAN+rVV10", "program": "our DFT code", "energy_above_hull_meV_per_atom": 18, "magnetic_order": "none"}, "notes_on_the_results": {"notes": ["VASP then ran DD-RSH-CAM on five of the defect's structures and on the perfect cell, with the atoms held. Those are the states that were stable in r²SCAN or might become so, and the hybrid hasn't tested any other charge. The valence-band top is the perfect cell's highest level, moved by r²SCAN's step from its k-point to the true top, and the gap of 7.8 eV is DD-RSH-CAM's by our DFT code. DD-RSH-CAM's share of exact exchange falls from 100% at short range to 29% at long range, which is the inverse of the crystal's electronic permittivity, and is half way between at 0.4 Å.", "As the Fermi level rises through the gap, the defect's charge goes from +3 to +2, then 0, then −1. (+3/+2) lies 0.92 eV above the valence-band top and 6.93 eV below the conduction-band bottom. (+2/0) lies 2.22 eV above the valence-band top and 5.63 eV below the conduction-band bottom. It takes more than one electron at once, but there the charge +1 lies 0.04 eV higher, so near that a negative U isn't shown. (0/−1) lies 3.09 eV above the valence-band top and 4.75 eV below the conduction-band bottom.", "Counting from the valence-band top, the study from r²SCAN+rVV10's energies, in HSE06's gap of 6.0 eV, has (+3/+2) at 0.14 eV; (+2/0) at 1.23 eV; (0/−1) at 1.77 eV. That puts (+3/+2) 5.86 eV, (+2/0) 4.77 eV and (0/−1) 4.22 eV below HSE06's conduction-band bottom.", "At a charge of −1, it has 4 Sc at 2.03 to 2.08 Å, where O had 4 Sc at 2.07 to 2.14 Å. At a charge of 0, with one unpaired electron and 79% of the atoms' spin on one N, it has 4 Sc at 2.11 to 2.19 Å, where O had 4 Sc at 2.07 to 2.14 Å. At a charge of +2, with one unpaired electron and 64% of the atoms' spin on one N, it has 1 O at 1.38 Å and 2 Sc at 2.18 to 2.29 Å, where O had 4 Sc at 2.07 to 2.14 Å (of which 2 Sc are now 2.43 to 2.51 Å away), and lies 0.4 Å off the site, and one O atom has moved 0.9 Å towards the defect's site. At a charge of +3, it has 1 O at 1.33 Å and 2 Sc at 2.16 to 2.25 Å, where O had 4 Sc at 2.07 to 2.14 Å (of which 2 Sc are now 3.26 to 3.54 Å away), and lies 1.5 Å off the site, and one Cl atom has moved 0.9 Å towards the defect's site.", "At a charge of +3, DD-RSH-CAM leaves a force of 1.5 eV/Å, net of any in the perfect cell, on an atom, so that state might gain up to some tenths of an eV by relaxing.", "In the study in r²SCAN, the last hole at a charge of +3 is bound hardly more deeply, if at all, than one that traps itself in the perfect crystal, which gains 0.78 eV with its self-interaction avoided. So it may belong or pass to the host, and that charge may not be stable. In our tests on nine oxides of Zn, Cd or main-group metals, DD-RSH-CAM's gap was always wider than the measured one, by 0.7 eV on average. So this gap may be too wide, and levels may lie nearer one edge or both than is given.", "The remaining notes are on the crystal's structure and ground state.", "The crystal lies 18 meV per atom above another structure of this formula, one built by analogy with a form of YOCl, in space group R-3m."]}, "run_times": {"this_property": ["Our DFT code, r²SCAN DFPT permittivity and Born charges with their ground state (6 atoms, 80 k-points, further k-points of its own for the field's response): 16 s on 4 vCPUs (AMD EPYC).", "Our DFT code, RPA@r²SCAN dielectric matrix at one q-point with its ground state (6 atoms, 4 k-points, 991 empty bands, 150 eV screening cutoff): 10 s on 16 vCPUs (Intel Xeon).", "Our DFT code, DD-RSH-CAM single point (6 atoms, 64 k-points): 25 s on 16 vCPUs (Intel Xeon).", "Our DFT code, DD-RSH-CAM's screened stand-in single point with band energies (6 atoms, 64 k-points, bands at 3 k-points): 52 s on 16 vCPUs (AMD EPYC).", "Our DFT code, r²SCAN single point, 2 runs (6 atoms): 5 s (80 k-points) and 8 s (336 k-points) on 4 vCPUs (AMD EPYC).", "Our DFT code, r²SCAN single point with band energies, 2 runs (6 atoms, 80 k-points): 5 s (bands at 4 k-points) and 9 s (bands at 127 k-points) on 4 vCPUs (AMD EPYC).", "Our DFT code, HSE06 single point with band energies (6 atoms, 64 k-points, bands at 3 k-points): 24 s on 16 vCPUs (Intel Xeon).", "Our DFT code, r²SCAN single point with band energies (6 atoms, 216 k-points, bands at 4 k-points): 6 s on 4 vCPUs (Intel Xeon).", "Our DFT code, r²SCAN DFPT Γ-point phonons, permittivity and Born charges with their ground state (6 atoms, 80 k-points, further k-points of its own for the field's response): 29 s on 4 vCPUs (Intel Xeon).", "pydefect, finite-size charge corrections, 26 runs: 1 to 3 s each on 4 vCPUs, summing to 55 s.", "Its runs, timed or not, include those on the perfect crystal, and the semilocal search for the defect's structures."]}}